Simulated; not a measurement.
{"title": "V dissolved in HfB₂", "series": ["Guests in HfB₂, between the sites", "Guests in HfB₂, on the Hf site", "V in conducting borides, oxides and phosphides, between the sites", "V in conducting borides, oxides and phosphides, on a metal's site"], "method": "Plane-wave PAW DFT in our DFT code, in a neutral periodic cell of the ideal crystal, of fixed size, at 0 K, with no zero-point energy or spin–orbit coupling. The learned potential PET-OMat-S 1.0 proposed starting structures, and gives none of the values. r²SCAN relaxed them with quicker settings: a 2×2×2 k-mesh, a smearing of 0.2 eV, coarser grids, larger cores for a host's late metals, and plane waves that fade out around 390 eV. r²SCAN's energies are single points at those structures, on a 5×5×5 mesh (interpolated from a coarser one) with that cutoff at 390 eV and a search for lower electronic and magnetic states, and are extrapolated from a smearing of 0.1 eV to none. PBEsol, RPBE and optB86b-vdW gave single points on the coarse mesh, with spin only where r²SCAN has moments and with those structures stretched to each one's own lattice, and take r²SCAN's correction for the mesh.", "definitions": "A solution energy is that of putting one guest atom in the crystal, and is positive where that costs energy. The guest comes from body-centred cubic V. A removed host atom goes to a reservoir at either of two limits. Each is where the host meets that pure element (hexagonal close-packed Hf; α-rhombohedral B) or, if that comes first, where the other element's vacancies cost nothing. Each method has its own limits, which are named as in r²SCAN. These are outer bounds, which ignore antisites, the host's other compounds and any that the guest would form. A relaxation volume is by how much the defect would swell the crystal at a fixed shape (which the bulk modulus also assumes), from the cell's pressure. The strain energy is roughly what that swelling would take off the solution energy, and hasn't been taken off. A route's highest saddle includes the making of any vacancy, and so is its activation energy in equilibrium, along its easiest direction. Routes and sites that aren't listed aren't compared, and may be lower.", "known_errors": "These solution energies haven't been checked against measurements. Interstitials' barriers in compounds haven't been checked against measurements. In compounds, activation energies were on average 51% off the measured ones, and 9 of 10 were too high. That misses our mark for the values. In tests, a final mesh 1.6 times as dense moved 9 solution energies by 0.03 eV on average (0.9% of their size, and 0.06 eV at most). Cells of twice the size moved 15 solution energies by 0.05 eV on average (1.4% of their size, and 0.19 eV at most). VASP in our DFT code's place moved 9 solution energies by 0.01 eV on average (0.3% of their size, and 0.03 eV at most).", "doubts": ["Some of these results are doubtful; see the notes after them."], "host": {"name": "HfB₂", "structure": "AlB₂ type", "space_group": "P6/mmm (191)", "r²SCAN lattice constants, Å": [3.137, 3.137, 3.479], "r²SCAN bulk modulus, GPa": 258, "supercell": "192 sites, at least 12.55 Å from their images", "formation energy, eV per atom": {"r²SCAN": -1.07, "PBEsol": -1.08, "RPBE": -0.98, "optB86b-vdW": -1.04}, "r²SCAN mean Bader charges, e": {"Hf": 1.7, "B": -0.85}, "r²SCAN chemical potentials, in eV from the pure elements'": {"Hf-rich": {"Hf": 0.0, "B": -1.6}, "B-rich": {"Hf": -3.21, "B": 0.0}}}, "sites": {"on the Hf site": {"solution energy, eV": {"against pure Hf": {"r²SCAN": 1.69, "PBEsol": 1.72, "RPBE": 1.56, "optB86b-vdW": 1.68}, "Hf-rich": {"r²SCAN": 1.69, "PBEsol": 1.72, "RPBE": 1.56, "optB86b-vdW": 1.68}, "B-rich": {"r²SCAN": -1.52, "PBEsol": -1.52, "RPBE": -1.37, "optB86b-vdW": -1.44}}, "agreement": "r²SCAN, PBEsol, RPBE and optB86b-vdW put its value against pure Hf from 1.56 to 1.72 eV, a spread of 9% of r²SCAN's value.", "in r²SCAN": {"guest's nearest atoms' distances, Å": {"B": [2.48, 2.48, 2.48, 2.48, 2.48, 2.48, 2.48, 2.48, 2.48, 2.48, 2.48, 2.48], "Hf": [3.12, 3.12, 3.12, 3.12, 3.12, 3.12]}, "guest's Bader charge, e": 1.25, "guest's Bader volume, Å³": 9.6, "guest's moment, μB": 0.79, "relaxation volume, Å³": -4.9, "those distances in the perfect crystal, Å": {"B": [2.51, 2.51, 2.51, 2.51, 2.51, 2.51, 2.51, 2.51, 2.51, 2.51, 2.51, 2.51], "Hf": [3.14, 3.14, 3.14, 3.14, 3.14, 3.14]}, "guest's distance from the site, Å": 0.0, "largest move of a host atom, Å": 0.03, "strain energy of the fixed cell, eV": 0.01, "atoms around the guest (x y z from it, Å)": "B 0.00 1.79 -1.72; B 1.55 -0.89 -1.72; B -1.55 0.89 -1.72; B 0.00 -1.79 -1.72; B 1.55 0.89 -1.72; B 0.00 1.79 1.72; B -1.55 0.89 1.72; B 1.55 -0.89 1.72; B -1.55 -0.89 -1.72; B 0.00 -1.79 1.72; B 1.55 0.89 1.72; B -1.55 -0.89 1.72; Hf 1.56 2.71 0.00; Hf 3.12 0.00 0.00; Hf -3.12 0.00 0.00; Hf -1.56 -2.71 0.00; Hf -1.56 2.71 0.00; Hf 1.56 -2.71 0.00; Hf 0.00 0.00 -3.48; Hf 0.00 0.00 3.49"}}, "added, as an interstitial": {"solution energy, eV": {"r²SCAN": 10.99, "PBEsol": 11.12, "RPBE": 10.47, "optB86b-vdW": 10.76}, "agreement": "r²SCAN, PBEsol, RPBE and optB86b-vdW put it from 10.47 to 11.12 eV, a spread of 6% of r²SCAN's value.", "in r²SCAN": {"form": "The guest is on a site of B, 0.19 Å from its centre. Empty or shared site: B (1.6 Å from the guest). An atom of B (1.9 Å from the guest) lies off the sites, 1.51 Å from an atom of B. An atom of B (1.9 Å from the guest) lies off the sites, 1.51 Å from an atom of B.", "guest's nearest atoms' distances, Å": {"B": [1.9, 1.9, 2.07, 2.07]}, "guest's moment, μB": 0.0, "relaxation volume, Å³": 27.5, "atoms around the guest (x y z from it, Å)": "B 0.75 1.75 0.00; B -0.76 1.74 0.00; B 1.70 -1.18 0.00; B -1.71 -1.18 0.00; Hf 1.69 0.69 1.83; Hf 1.69 0.69 -1.83; Hf -1.70 0.69 1.83; Hf -1.70 0.69 -1.83; Hf 0.00 -2.03 1.76; Hf 0.00 -2.03 -1.76; B 3.20 -0.20 0.00; B -3.21 -0.20 0.00; B 1.90 2.73 0.00; B -1.90 2.73 0.00; B 1.60 -2.93 0.00; B -1.61 -2.92 0.00; B -0.01 -0.19 3.48; B -0.01 -0.19 -3.48", "strain energy of the fixed cell, eV": 0.32}}}, "compared": {"Hf-rich": {"lowest of these sites": {"r²SCAN": "Hf site", "PBEsol": "Hf site", "RPBE": "Hf site", "optB86b-vdW": "Hf site"}, "each route's highest saddle over the guest on its lowest site, eV": {"as an interstitial": {"r²SCAN": 10.69, "PBEsol": 10.44, "RPBE": 10.5, "optB86b-vdW": 10.34}, "by Hf vacancies": {"r²SCAN": 10.36, "PBEsol": 10.97, "RPBE": 9.8, "optB86b-vdW": 10.39}}, "lowest of these routes": {"r²SCAN": "by Hf vacancies", "PBEsol": "as an interstitial", "RPBE": "by Hf vacancies", "optB86b-vdW": "as an interstitial"}}, "B-rich": {"lowest of these sites": {"r²SCAN": "Hf site", "PBEsol": "Hf site", "RPBE": "Hf site", "optB86b-vdW": "Hf site"}, "each route's highest saddle over the guest on its lowest site, eV": {"as an interstitial": {"r²SCAN": 13.9, "PBEsol": 13.68, "RPBE": 13.44, "optB86b-vdW": 13.46}, "by Hf vacancies": {"r²SCAN": 7.15, "PBEsol": 7.73, "RPBE": 6.86, "optB86b-vdW": 7.26}}, "lowest of these routes": {"r²SCAN": "by Hf vacancies", "PBEsol": "by Hf vacancies", "RPBE": "by Hf vacancies", "optB86b-vdW": "by Hf vacancies"}}}, "notes_on_the_results": {"doubts": ["The route as an interstitial has doubts, which its own record lists.", "The route by Hf vacancies has doubts, which its own record lists."]}, "run_times": ["r²SCAN relaxation of the perfect supercell, in our DFT code (192 atoms): 156 s on 16 vCPUs (AMD EPYC).", "r²SCAN single points at the full cutoff, on the fine mesh with a search for lower electronic states, and on the coarse mesh, in our DFT code (192 atoms): 618 s on 32 vCPUs (AMD EPYC).", "single points in PBEsol, RPBE, optB86b-vdW, in our DFT code (192 atoms): 311 s on 8 vCPUs (AMD EPYC).", "relaxations of a reference crystal or molecule in each functional, in our DFT code, 8 runs (1 to 36 atoms): 5 to 49 s each on 8 vCPUs (AMD EPYC).", "a search for single sites' forms with the learned potential PET-OMat-S 1.0, which only proposes structures (192 atoms): 95 s on 4 vCPUs (Intel Xeon).", "r²SCAN relaxations of one site, in our DFT code (192 atoms): 799 s on 8 vCPUs (AMD EPYC 9755).", "r²SCAN single points at the full cutoff, on the fine mesh with a search for lower electronic states, and on the coarse mesh, in our DFT code, 5 runs (192 to 193 atoms): 39 to 49 s each on one H100.", "single points in PBEsol, RPBE, optB86b-vdW, in our DFT code, 2 runs (192 to 193 atoms): 40 to 60 s each on one H100.", "a search for forms and paths with the learned potential PET-OMat-S 1.0, which only proposes structures (193 atoms): 2,161 s on 8 vCPUs (AMD EPYC).", "a stretch of the search for the lowest path, which is many r²SCAN relaxations and elastic bands, in our DFT code (193 atoms): 1,268 s on one H100."]}